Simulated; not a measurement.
{"formula": "CaYAuTe3", "space_group": "C2/m", "property": "plasma frequency and Fermi velocity", "method": {"name": "r²SCAN+rVV10", "program": "The DFT code and BoltzTraP2 26.3.1", "known_error": "In our tests on 28 metals, its plasma frequencies missed the measured ones by 13% in the median and were mostly too high, most of all in the magnets Fe and FeSn, at 1.7 and 2.6 times the measured."}, "caution": "Some of these results are doubtful; see the notes after them.", "structure": {"cell": {"a": 19.952, "b": 4.228, "c": 8.573, "beta": 101.13}, "sites": [["Ca", "4i", 0.1183, 0, 0.5715], ["Y", "4i", 0.1608, 0, 0.0915], ["Au", "4i", 0.446, 0, 0.7869], ["Te", "2a", 0, 0, 0], ["Te", "2d", 0, 0.5, 0.5], ["Te", "4i", 0.3138, 0, 0.6417], ["Te", "4i", 0.3232, 0, 0.1544]], "relaxed_in": "r²SCAN+rVV10", "starting_structure": "a calculated one from the Open Quantum Materials Database"}, "values": {"plasma_frequency_eV": null, "rms_fermi_velocity_1e5_m_per_s": null, "resistivity_times_mean_free_path_1e-16_ohm_m2": null}, "ground_state": {"method": "r²SCAN+rVV10", "program": "dft", "energy_above_hull_meV_per_atom": 79, "magnetic_order": "none"}, "notes_on_the_results": {"notes": ["BoltzTraP2 interpolated the bands from 3554 irreducible k-points. The sums over the Fermi surface are at 300 K, without spin–orbit coupling. The plasma frequency is Drude's, unscreened. All electrons are taken to have one mean free path λ, which isn't calculated. Correlations that make electrons heavier are left out. The figures below failed a check, so they are only a guide, and aren't given as values.", "The plasma frequency is 0.43 eV along b, 0.19 at 14° from the normal to the ab plane and 0.10 at 14° from a, with a root mean square of 0.28. The root-mean-square velocity is 2.71 × 10⁵ m/s. On their own k-mesh, these sums have 0.012 states per eV and atom at the Fermi level.", "The resistivity times λ is 1000 × 10⁻¹⁶ Ω m² along b, 2700 at 13° from the normal to the ab plane and 7900 at 13° from a, with a harmonic mean of 2100. A product of over 999 isn't given as a value, since it is only rough, and the k-mesh's noise can make it far too low.", "With under 0.02 states per eV and atom at the Fermi level the sums are unsure, since the k-meshes may miss or misjudge such small pockets of carriers. The valence and conduction bands overlap by next to nothing, if at all, so the number of carriers depends strongly on the temperature.", "A plasma frequency under 0.2 eV may be mostly the k-mesh's noise.", "The remaining notes are on the crystal's structure and ground state.", "The ground state's bands, in r²SCAN+rVV10, touch or overlap only slightly, and that functional can close a real gap."]}, "run_times": {"this_property": ["r²SCAN+rVV10 single point with band energies, 12 runs (12 atoms, 144 k-points): from 24 s (bands at 69 k-points) to 2.1 min (bands at 1,185 k-points) on 16 vCPUs, summing to 13 min.", "BoltzTraP2, band interpolation and Boltzmann transport, 4 runs (12 atoms, 3 bands): from 2 s (69 irreducible k-points) to 13 s (1,411 irreducible k-points) on 4 vCPUs (AMD EPYC), summing to 22 s.", "BoltzTraP2, band interpolation and Boltzmann transport (12 atoms, 3 bands, 3,554 irreducible k-points): 28 s on 32 vCPUs (AMD EPYC).", "Together these used 3.7 vCPU-hours."]}}